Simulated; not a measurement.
{"series": "Ga on Zn in Zn₂SnO₄", "what_changes": "the dopant's concentration, and with it the shape of its ordered array", "about": "These values are gathered from the members' own records, and the series may have further members that aren't given here. A pair of members is compared in the methods that have both. The methods disagree on it if two put it in opposite orders, each by more than any stated margin, and it's otherwise too close to tell if one is within that margin. Signs are counted likewise. A percentage is null where the mean size is within the margin. Agreement between methods doesn't show that they're right.", "quantities": [{"quantity": "free electrons for each dopant, with holes negative", "methods_and_checks": ["Plane-wave PAW calculations in VASP 6.6.1 (our patched build) of ordered supercells with the undoped lattice, on r²SCAN's structures (with rVV10 in a layered host), with no spin–orbit coupling. Our own script unfolds their bands onto the host's."], "members": [{"member": "3.12% of the Zn sites (7.7×10²⁰ cm⁻³)", "note": "It takes the site Zn 4a, beside 6 O. Another site or form lies close, and the other methods might prefer it.", "r²SCAN": 1.0, "TASK": 1.0, "LAK": 1.0}, {"member": "6.25% of the Zn sites (1.5×10²¹ cm⁻³)", "note": "It takes the site Zn 4a, beside 6 O. Another site or form lies close, and the other methods might prefer it.", "HSE06": 1.0, "r²SCAN": 1.0, "TASK": 1.0, "LAK": 1.0}, {"member": "12.5% of the Zn sites (3.1×10²¹ cm⁻³)", "note": "It takes the site Zn 4a, beside 6 O. Another site or form lies close, and the other methods might prefer it. In HSE06, r²SCAN, TASK and LAK a band edge isn't well defined.", "HSE06": 1.0, "r²SCAN": 1.0, "TASK": 1.0, "LAK": 1.0}], "agreement": {"margin": 0.15, "all methods": {"on_each_member's_sign": {"agree": 3, "disagree": 0}, "on_each_pair's_order": {"agree": 0, "disagree": 0, "too_close_to_tell": 3}}, "TASK against r²SCAN": {"on_each_member's_sign": {"agree": 3, "disagree": 0}, "on_each_pair's_order": {"agree": 0, "disagree": 0, "too_close_to_tell": 3}, "mean_difference": 0.0, "mean_absolute_difference_as_percent_of_the_mean_size": 0.0, "mean_absolute_difference_in_changes_between_members_as_percent_of_their_mean_size": null}, "LAK against r²SCAN": {"on_each_member's_sign": {"agree": 3, "disagree": 0}, "on_each_pair's_order": {"agree": 0, "disagree": 0, "too_close_to_tell": 3}, "mean_difference": 0.0, "mean_absolute_difference_as_percent_of_the_mean_size": 0.0, "mean_absolute_difference_in_changes_between_members_as_percent_of_their_mean_size": null}, "HSE06 against r²SCAN": {"on_each_member's_sign": {"agree": 2, "disagree": 0}, "on_each_pair's_order": {"agree": 0, "disagree": 0, "too_close_to_tell": 1}, "mean_difference": 0.0, "mean_absolute_difference_as_percent_of_the_mean_size": 0.0, "mean_absolute_difference_in_changes_between_members_as_percent_of_their_mean_size": null}}}, {"quantity": "the change in the gap between the host's band edges, at the undoped lattice, in eV", "methods_and_checks": ["Plane-wave PAW calculations in VASP 6.6.1 (our patched build) of ordered supercells with the undoped lattice, on r²SCAN's structures (with rVV10 in a layered host), with no spin–orbit coupling. Our own script unfolds their bands onto the host's. None of these functionals has the carriers' dynamical screening, which narrows a real doped crystal's gap, and only the hybrid has part of their exchange. The gap's narrowing by carriers missed our check: for Si in β-Ga₂O₃ and Zn in GaAs, HSE06 gave only about 12% of that inferred from measurements, and the meta-GGAs about 5%. It missed our check on the differences between one host's dopants. The array's shape matters. For 147 dopants in two shapes of cell, scaled to one concentration, r²SCAN's change of gap differed by a median of 0.012 eV (28% of it), and for one in ten by over 0.04 eV, or more than its own size. The edges are the host's own, at 0.56 of the way from Γ to Z and at Γ, and each is the mean of any states that the dopant splits, at one k-point of the cell. Its own states, a split-off one or another valley may lie further into the gap."], "members": [{"member": "3.12% of the Zn sites (7.7×10²⁰ cm⁻³)", "note": "It takes the site Zn 4a, beside 6 O. Another site or form lies close, and the other methods might prefer it.", "r²SCAN": -0.05, "TASK": -0.07, "LAK": -0.048}, {"member": "6.25% of the Zn sites (1.5×10²¹ cm⁻³)", "note": "It takes the site Zn 4a, beside 6 O. Another site or form lies close, and the other methods might prefer it.", "HSE06": -0.187, "r²SCAN": -0.043, "TASK": -0.079, "LAK": -0.037}, {"member": "12.5% of the Zn sites (3.1×10²¹ cm⁻³)", "note": "It takes the site Zn 4a, beside 6 O. Another site or form lies close, and the other methods might prefer it. In HSE06, r²SCAN, TASK and LAK a band edge isn't well defined."}], "agreement": {"margin": 0.01, "all methods": {"on_each_member's_sign": {"agree": 2, "disagree": 0}, "on_each_pair's_order": {"agree": 0, "disagree": 0, "too_close_to_tell": 1}}, "TASK against r²SCAN": {"on_each_member's_sign": {"agree": 2, "disagree": 0}, "on_each_pair's_order": {"agree": 0, "disagree": 0, "too_close_to_tell": 1}, "mean_difference": -0.028, "mean_absolute_difference_as_percent_of_the_mean_size": 60.2, "mean_absolute_difference_in_changes_between_members_as_percent_of_their_mean_size": null}, "LAK against r²SCAN": {"on_each_member's_sign": {"agree": 2, "disagree": 0}, "on_each_pair's_order": {"agree": 0, "disagree": 0, "too_close_to_tell": 1}, "mean_difference": 0.004, "mean_absolute_difference_as_percent_of_the_mean_size": 8.6, "mean_absolute_difference_in_changes_between_members_as_percent_of_their_mean_size": null}}}, {"quantity": "the change in the gap once the lattice is free, in eV", "methods_and_checks": ["Plane-wave PAW calculations in VASP 6.6.1 (our patched build) of ordered supercells with the undoped lattice, on r²SCAN's structures (with rVV10 in a layered host), with no spin–orbit coupling. Our own script unfolds their bands onto the host's. None of these functionals has the carriers' dynamical screening, which narrows a real doped crystal's gap, and only the hybrid has part of their exchange. The gap's narrowing by carriers missed our check: for Si in β-Ga₂O₃ and Zn in GaAs, HSE06 gave only about 12% of that inferred from measurements, and the meta-GGAs about 5%. It missed our check on the differences between one host's dopants. The array's shape matters. For 147 dopants in two shapes of cell, scaled to one concentration, r²SCAN's change of gap differed by a median of 0.012 eV (28% of it), and for one in ten by over 0.04 eV, or more than its own size. The edges are the host's own, at 0.56 of the way from Γ to Z and at Γ, and each is the mean of any states that the dopant splits, at one k-point of the cell. Its own states, a split-off one or another valley may lie further into the gap. To that is added the undoped host's change of gap, in r²SCAN, under the strain that would free the doped cell."], "members": [{"member": "3.12% of the Zn sites (7.7×10²⁰ cm⁻³)", "note": "It takes the site Zn 4a, beside 6 O. Another site or form lies close, and the other methods might prefer it.", "r²SCAN": -0.062, "TASK": -0.083, "LAK": -0.06}, {"member": "6.25% of the Zn sites (1.5×10²¹ cm⁻³)", "note": "It takes the site Zn 4a, beside 6 O. Another site or form lies close, and the other methods might prefer it.", "HSE06": -0.213, "r²SCAN": -0.068, "TASK": -0.104, "LAK": -0.063}, {"member": "12.5% of the Zn sites (3.1×10²¹ cm⁻³)", "note": "It takes the site Zn 4a, beside 6 O. Another site or form lies close, and the other methods might prefer it. In HSE06, r²SCAN, TASK and LAK a band edge isn't well defined."}], "agreement": {"margin": 0.01, "all methods": {"on_each_member's_sign": {"agree": 2, "disagree": 0}, "on_each_pair's_order": {"agree": 0, "disagree": 0, "too_close_to_tell": 1}}, "TASK against r²SCAN": {"on_each_member's_sign": {"agree": 2, "disagree": 0}, "on_each_pair's_order": {"agree": 0, "disagree": 0, "too_close_to_tell": 1}, "mean_difference": -0.0285, "mean_absolute_difference_as_percent_of_the_mean_size": 43.8, "mean_absolute_difference_in_changes_between_members_as_percent_of_their_mean_size": null}, "LAK against r²SCAN": {"on_each_member's_sign": {"agree": 2, "disagree": 0}, "on_each_pair's_order": {"agree": 0, "disagree": 0, "too_close_to_tell": 1}, "mean_difference": 0.0035, "mean_absolute_difference_as_percent_of_the_mean_size": 5.4, "mean_absolute_difference_in_changes_between_members_as_percent_of_their_mean_size": null}}}, {"quantity": "the Fermi level's depth into the conduction band, in eV", "methods_and_checks": ["Plane-wave PAW calculations in VASP 6.6.1 (our patched build) of ordered supercells with the undoped lattice, on r²SCAN's structures (with rVV10 in a layered host), with no spin–orbit coupling. Our own script unfolds their bands onto the host's. The rise of the absorption edge, or of the Fermi level over the valence edge, missed our check: for 10 donors in oxides and GaN, HSE06's was always above the measured one, by a median of 0.24 eV, or 82%, and the meta-GGAs' by 0.23 to 0.29 eV. It had the right order in 39 of the 41 pairs of one lab's samples that differ by over 0.05 eV. Between two shapes of cell, for 120 donors and acceptors in r²SCAN, the dopant's effect on the Fermi level differed by a median of 0.006 eV (2% of its depth), and for one in ten by over 0.04 eV (9%). Its effect on the mass differed by under 4% of the mass for nine in ten."], "members": [{"member": "3.12% of the Zn sites (7.7×10²⁰ cm⁻³)", "note": "It takes the site Zn 4a, beside 6 O. Another site or form lies close, and the other methods might prefer it.", "r²SCAN": 0.968, "TASK": 0.89, "LAK": 0.946}, {"member": "6.25% of the Zn sites (1.5×10²¹ cm⁻³)", "note": "It takes the site Zn 4a, beside 6 O. Another site or form lies close, and the other methods might prefer it.", "HSE06": 1.436, "r²SCAN": 1.387, "TASK": 1.294, "LAK": 1.366}, {"member": "12.5% of the Zn sites (3.1×10²¹ cm⁻³)", "note": "It takes the site Zn 4a, beside 6 O. Another site or form lies close, and the other methods might prefer it. In HSE06, r²SCAN, TASK and LAK a band edge isn't well defined.", "HSE06": 2.045, "r²SCAN": 1.925, "TASK": 1.823, "LAK": 1.909}], "agreement": {"margin": 0.03, "all methods": {"on_each_member's_sign": {"agree": 3, "disagree": 0}, "on_each_pair's_order": {"agree": 3, "disagree": 0}}, "TASK against r²SCAN": {"on_each_member's_sign": {"agree": 3, "disagree": 0}, "on_each_pair's_order": {"agree": 3, "disagree": 0}, "mean_difference": -0.091, "mean_absolute_difference_as_percent_of_the_mean_size": 6.4, "mean_absolute_difference_in_changes_between_members_as_percent_of_their_mean_size": 2.5}, "LAK against r²SCAN": {"on_each_member's_sign": {"agree": 3, "disagree": 0}, "on_each_pair's_order": {"agree": 3, "disagree": 0}, "mean_difference": -0.0197, "mean_absolute_difference_as_percent_of_the_mean_size": 1.4, "mean_absolute_difference_in_changes_between_members_as_percent_of_their_mean_size": 0.6}, "HSE06 against r²SCAN": {"on_each_member's_sign": {"agree": 2, "disagree": 0}, "on_each_pair's_order": {"agree": 1, "disagree": 0}, "mean_difference": 0.0845, "mean_absolute_difference_as_percent_of_the_mean_size": 5.1, "mean_absolute_difference_in_changes_between_members_as_percent_of_their_mean_size": 13.2}}}, {"quantity": "the electrons' optical mass, in free electron masses", "methods_and_checks": ["Plane-wave PAW calculations in VASP 6.6.1 (our patched build) of ordered supercells with the undoped lattice, on r²SCAN's structures (with rVV10 in a layered host), with no spin–orbit coupling. Our own script unfolds their bands onto the host's. The masses missed our check against measured plasma energies: for 10 pairs of host and dopant, HSE06's median error was 32%, and the meta-GGAs' 19 to 34%. In HSE06, Mo in In₂O₃ got no mass, and counts as a miss. P in Ge was within 1%, Sn in In₂O₃ about 10% too light, C in GaAs 45% too heavy, and Nb in SrTiO₃ 65% too light. Two labs' masses for Al in ZnO themselves differ by a factor of 1.8. Between two shapes of cell, for 120 donors and acceptors in r²SCAN, the dopant's effect on the Fermi level differed by a median of 0.006 eV (2% of its depth), and for one in ten by over 0.04 eV (9%). Its effect on the mass differed by under 4% of the mass for nine in ten."], "members": [{"member": "3.12% of the Zn sites (7.7×10²⁰ cm⁻³)", "note": "It takes the site Zn 4a, beside 6 O. Another site or form lies close, and the other methods might prefer it.", "r²SCAN": 0.398, "TASK": 0.415, "LAK": 0.399}, {"member": "6.25% of the Zn sites (1.5×10²¹ cm⁻³)", "note": "It takes the site Zn 4a, beside 6 O. Another site or form lies close, and the other methods might prefer it.", "HSE06": 0.438, "r²SCAN": 0.468, "TASK": 0.481, "LAK": 0.463}, {"member": "12.5% of the Zn sites (3.1×10²¹ cm⁻³)", "note": "It takes the site Zn 4a, beside 6 O. Another site or form lies close, and the other methods might prefer it. In HSE06, r²SCAN, TASK and LAK a band edge isn't well defined.", "HSE06": 0.54, "r²SCAN": 0.587, "TASK": 0.61, "LAK": 0.572}], "agreement": {"margin": 0.04, "all methods": {"on_each_member's_sign": {"agree": 3, "disagree": 0}, "on_each_pair's_order": {"agree": 3, "disagree": 0}}, "TASK against r²SCAN": {"on_each_member's_sign": {"agree": 3, "disagree": 0}, "on_each_pair's_order": {"agree": 3, "disagree": 0}, "mean_difference": 0.0177, "mean_absolute_difference_as_percent_of_the_mean_size": 3.6, "mean_absolute_difference_in_changes_between_members_as_percent_of_their_mean_size": 5.3}, "LAK against r²SCAN": {"on_each_member's_sign": {"agree": 3, "disagree": 0}, "on_each_pair's_order": {"agree": 3, "disagree": 0}, "mean_difference": -0.00633, "mean_absolute_difference_as_percent_of_the_mean_size": 1.4, "mean_absolute_difference_in_changes_between_members_as_percent_of_their_mean_size": 8.5}, "HSE06 against r²SCAN": {"on_each_member's_sign": {"agree": 2, "disagree": 0}, "on_each_pair's_order": {"agree": 1, "disagree": 0}, "mean_difference": -0.0385, "mean_absolute_difference_as_percent_of_the_mean_size": 7.3, "mean_absolute_difference_in_changes_between_members_as_percent_of_their_mean_size": 14.3}}}, {"quantity": "the electrons' optical mass over that of the undoped host's rigid bands with as many, less one, in %", "methods_and_checks": ["Plane-wave PAW calculations in VASP 6.6.1 (our patched build) of ordered supercells with the undoped lattice, on r²SCAN's structures (with rVV10 in a layered host), with no spin–orbit coupling. Our own script unfolds their bands onto the host's. Between two shapes of cell, for 120 donors and acceptors in r²SCAN, the dopant's effect on the Fermi level differed by a median of 0.006 eV (2% of its depth), and for one in ten by over 0.04 eV (9%). Its effect on the mass differed by under 4% of the mass for nine in ten."], "members": [{"member": "3.12% of the Zn sites (7.7×10²⁰ cm⁻³)", "note": "It takes the site Zn 4a, beside 6 O. Another site or form lies close, and the other methods might prefer it.", "r²SCAN": 0.0, "TASK": 0.0, "LAK": 0.0}, {"member": "6.25% of the Zn sites (1.5×10²¹ cm⁻³)", "note": "It takes the site Zn 4a, beside 6 O. Another site or form lies close, and the other methods might prefer it.", "HSE06": -3.0, "r²SCAN": 0.0, "TASK": 0.0, "LAK": 0.0}, {"member": "12.5% of the Zn sites (3.1×10²¹ cm⁻³)", "note": "It takes the site Zn 4a, beside 6 O. Another site or form lies close, and the other methods might prefer it. In HSE06, r²SCAN, TASK and LAK a band edge isn't well defined.", "HSE06": -4.0, "r²SCAN": 1.0, "TASK": 0.0, "LAK": 1.0}], "agreement": {"margin": 8.0, "all methods": {"on_each_member's_sign": {"agree": 0, "disagree": 0, "too_close_to_tell": 3}, "on_each_pair's_order": {"agree": 0, "disagree": 0, "too_close_to_tell": 3}}, "TASK against r²SCAN": {"on_each_member's_sign": {"agree": 0, "disagree": 0, "too_close_to_tell": 3}, "on_each_pair's_order": {"agree": 0, "disagree": 0, "too_close_to_tell": 3}, "mean_difference": -0.333, "mean_absolute_difference_as_percent_of_the_mean_size": null, "mean_absolute_difference_in_changes_between_members_as_percent_of_their_mean_size": null}, "LAK against r²SCAN": {"on_each_member's_sign": {"agree": 0, "disagree": 0, "too_close_to_tell": 3}, "on_each_pair's_order": {"agree": 0, "disagree": 0, "too_close_to_tell": 3}, "mean_difference": 0.0, "mean_absolute_difference_as_percent_of_the_mean_size": null, "mean_absolute_difference_in_changes_between_members_as_percent_of_their_mean_size": null}, "HSE06 against r²SCAN": {"on_each_member's_sign": {"agree": 0, "disagree": 0, "too_close_to_tell": 2}, "on_each_pair's_order": {"agree": 0, "disagree": 0, "too_close_to_tell": 1}, "mean_difference": -4.0, "mean_absolute_difference_as_percent_of_the_mean_size": null, "mean_absolute_difference_in_changes_between_members_as_percent_of_their_mean_size": null}}}, {"quantity": "the rise of the vertical absorption edge with electrons, at the undoped lattice, in eV", "methods_and_checks": ["Plane-wave PAW calculations in VASP 6.6.1 (our patched build) of ordered supercells with the undoped lattice, on r²SCAN's structures (with rVV10 in a layered host), with no spin–orbit coupling. Our own script unfolds their bands onto the host's. None of these functionals has the carriers' dynamical screening, which narrows a real doped crystal's gap, and only the hybrid has part of their exchange. The rise of the absorption edge, or of the Fermi level over the valence edge, missed our check: for 10 donors in oxides and GaN, HSE06's was always above the measured one, by a median of 0.24 eV, or 82%, and the meta-GGAs' by 0.23 to 0.29 eV. It had the right order in 39 of the 41 pairs of one lab's samples that differ by over 0.05 eV."], "members": [{"member": "3.12% of the Zn sites (7.7×10²⁰ cm⁻³)", "note": "It takes the site Zn 4a, beside 6 O. Another site or form lies close, and the other methods might prefer it.", "r²SCAN": 0.911, "TASK": 0.809, "LAK": 0.892}, {"member": "6.25% of the Zn sites (1.5×10²¹ cm⁻³)", "note": "It takes the site Zn 4a, beside 6 O. Another site or form lies close, and the other methods might prefer it.", "HSE06": 1.247, "r²SCAN": 1.337, "TASK": 1.207, "LAK": 1.322}, {"member": "12.5% of the Zn sites (3.1×10²¹ cm⁻³)", "note": "It takes the site Zn 4a, beside 6 O. Another site or form lies close, and the other methods might prefer it. In HSE06, r²SCAN, TASK and LAK a band edge isn't well defined."}], "agreement": {"margin": 0.03, "all methods": {"on_each_member's_sign": {"agree": 2, "disagree": 0}, "on_each_pair's_order": {"agree": 1, "disagree": 0}}, "TASK against r²SCAN": {"on_each_member's_sign": {"agree": 2, "disagree": 0}, "on_each_pair's_order": {"agree": 1, "disagree": 0}, "mean_difference": -0.116, "mean_absolute_difference_as_percent_of_the_mean_size": 10.3, "mean_absolute_difference_in_changes_between_members_as_percent_of_their_mean_size": 6.6}, "LAK against r²SCAN": {"on_each_member's_sign": {"agree": 2, "disagree": 0}, "on_each_pair's_order": {"agree": 1, "disagree": 0}, "mean_difference": -0.017, "mean_absolute_difference_as_percent_of_the_mean_size": 1.5, "mean_absolute_difference_in_changes_between_members_as_percent_of_their_mean_size": 0.9}}}, {"quantity": "the lattice's mean linear strain over the dopants' density, in Å³", "methods_and_checks": ["r²SCAN in VASP 6.6.1 (our patched build): the stress of an ordered supercell, relaxed at the undoped lattice, over the host's stiffness. Against measured lattices, for 17 dopants in Si, Ge, diamond, GaAs, GaSb and two oxides, the median error in the strain over the dopants' density was 0.25 Å³, or 9%, with every sign right, which passed our check. In those oxides, Nb's in SrTiO₃ was 1% too large, and Sn's in In₂O₃ 37% too small. It has no layered host."], "members": [{"member": "3.12% of the Zn sites (7.7×10²⁰ cm⁻³)", "note": "It takes the site Zn 4a, beside 6 O. Another site or form lies close, and the other methods might prefer it.", "r²SCAN": 1.16}, {"member": "6.25% of the Zn sites (1.5×10²¹ cm⁻³)", "note": "It takes the site Zn 4a, beside 6 O. Another site or form lies close, and the other methods might prefer it.", "r²SCAN": 1.15}, {"member": "12.5% of the Zn sites (3.1×10²¹ cm⁻³)", "note": "It takes the site Zn 4a, beside 6 O. Another site or form lies close, and the other methods might prefer it. In HSE06, r²SCAN, TASK and LAK a band edge isn't well defined.", "r²SCAN": 1.13}]}]}